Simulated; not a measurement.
{"formula": "Tm2S3", "space_group": "Ia-3", "property": "relaxed structure and ground state", "method": {"name": "vdW-DF2", "program": "VASP 6.6.1", "in_general": "The crystal is relaxed with density functional theory in VASP, a plane-wave PAW code, using vdW-DF2, a nonlocal van der Waals functional, with spin. DFT starts from a learned potential's guess (PET-MAD or PET-OMat) where that lies near the starting structure, and from the starting structure too where the guess goes far. A few collinear magnetic orders are tried wherever a moment survives, and the relaxation keeps the starting symmetry unless such an order lowers it. All this is at 0 K, for perfectly ordered crystals, without zero-point energy, spin–orbit coupling or a Hubbard U. VASP gives the energies, forces and stresses, and our own optimiser moves the atoms and the cell, with the stress corrected for the finite cutoff.", "caveats": ["Tm's empty 4f level may really lie below the conduction band, and narrow the gap.", "Holding 4f in the core can leave false steps in formation energy against La and Lu, which keep it in the valence. We haven't measured them in vdW-DF2. A frozen 4f shell overstates the lanthanides' contraction. In our r²SCAN tests against measured cells, insulators' volumes were typically 2% too large with Pr or Nd and 1 to 2% too small with Dy to Tm, against 0.5% too large with Y, La or Lu.", "Our PAW files hold the 4f electrons of Tm in the core, as those of a trivalent ion, so its 4f moments and levels are left out unless a method treats that shell by name."]}, "notes": ["Tm is calculated as trivalent, with its 4f electrons held in the core, so their moment and levels are left out."], "values": {"volume_Å3_per_atom": 26.08, "density_g_per_cm3": 5.53, "formation_energy_eV_per_atom": -2.274, "band_gap_eV": 2.43, "least_direct_gap_eV": 2.43, "magnetic_order_without_4f_moments": "none"}, "structure": {"cell": {"a": 12.778}, "sites": [["Tm", "8a", 0, 0, 0], ["Tm", "24d", 0.2957, 0, 0.25], ["S", "48e", 0.0901, 0.1431, 0.6332]], "relaxed_in": "vdW-DF2", "starting_structure": "a measured one from the Crystallography Open Database", "before_relaxation": {"space_group": "Ia-3", "cell": {"a": 12.489}, "sites": [["Tm", "8a", 0, 0, 0], ["Tm", "24d", 0.2978, 0, 0.25], ["S", "48e", 0.0891, 0.1438, 0.6334]]}}, "measured": ["Measured at an unlisted temperature: a = 12.489 Å (Zhurnal Neorganicheskoi Khimii 35, 869, 1990; COD 1537163). The relaxed volume is 7.1% larger. In the measured cell, the relaxed fractional coordinates put every atom within 0.03 Å of its measured place."], "notes_on_the_results": {"notes": ["Relaxed Tm₂S₃: space group Ia-3, 40 atoms in the primitive cell, 26.08 Å³ per atom, 5.53 g/cm³", "Neighbours: Tm1 has 6 S at 2.75 Å [TmS₆ octahedron, angles 83 to 97°]. Tm2 has 6 S (2 at 2.74, 2 at 2.77 and 2 at 2.78 Å). S has 4 Tm at 2.74 to 2.78 Å.", "Formation energy: −2.274 eV per atom, from hcp Tm (space group P6_3/mmc) and orthorhombic S₈ (space group Fddd).", "Holding 4f in the core can leave false steps in formation energy against La and Lu, which keep it in the valence. We haven't measured them in vdW-DF2. A frozen 4f shell overstates the lanthanides' contraction. In our r²SCAN tests against measured cells, insulators' volumes were typically 2% too large with Pr or Nd and 1 to 2% too small with Dy to Tm, against 0.5% too large with Y, La or Lu. Tm's empty 4f level may really lie below the conduction band, and narrow the gap.", "Magnetism: no moments survive from a start with parallel spins. Tm's 4f moment is left out, since its 4f electrons are held in the core.", "Band gap (vdW-DF2): 2.43 eV, direct, at Γ."]}, "run_times": {"this_calculation": ["The learned potential PET-OMat, first guess at the structure, which DFT may not use (40 atoms): 7 s on 4 vCPUs (Intel Xeon).", "VASP, vdW-DF2 single point, 2 runs (40 atoms): 2.9 min (3×3×3 k-mesh) and 2.9 min (2×2×2 k-mesh, spin-polarised, light settings) on 32 vCPUs (AMD EPYC).", "The learned potential PET-OMat, finite-difference Hessian to precondition DFT's relaxation (40 atoms): 9 s on 4 vCPUs (Intel Xeon).", "VASP, vdW-DF2 relaxation (40 atoms, 2×2×2 k-mesh, 4 steps): 5.8 min on 32 vCPUs (AMD EPYC).", "VASP, vdW-DF2 single point with band energies (40 atoms, 2×2×2 k-mesh, bands at 10 k-points): 3.8 min on 32 vCPUs (AMD EPYC).", "Together these used 8.2 vCPU-hours."]}}